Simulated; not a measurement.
{"formula": "LaTe2", "space_group": "P4/nmm", "property": "electric field gradients and quadrupole couplings", "method": {"name": "r²SCAN+rVV10", "program": "dft", "known_error": "In our tests on 74 crystals, 83 quadrupole couplings of various elements lay typically 10% from the measured ones, and within 25% four times in five, though small ones can be far off."}, "notes": ["The gradients are for atoms at rest. Vzz is the tensor's principal value of largest size. A coupling is the size of eQVzz/h, for the isotope's tabulated quadrupole moment Q (Stone, IAEA, INDC(NDS)-0833, 2021). A site's number counts its element's sites in the structure's order.", "Spin–orbit coupling is left out, which can move the gradients at and beside Te. In our tests it moved some heavy elements' by next to nothing, and Bi's in Bi₂Se₃ by over half.", "The remaining notes are on the crystal's structure and ground state.", "A measured crystal that otherwise matches it is reported with a distortion to a lower symmetry, which the calculated one lacks."], "caution": "Some of these results are doubtful; see the notes after them.", "values": {"sites": {"La": {"Vzz_1e21_V_per_m2": -2.22, "asymmetry": 0.0, "Vzz_axis": "along c (towards a neighbouring Te)", "isotope": "139La", "quadrupole_coupling_size_MHz": 11.1, "highest_NQR_line_MHz": 2.37}, "Te1": {"Vzz_1e21_V_per_m2": -32.7, "asymmetry": 0.0}, "Te2": {"Vzz_1e21_V_per_m2": -8.49, "asymmetry": 0.0}}}, "structure": {"origin_choice": 2, "cell": {"a": 4.551, "c": 9.216}, "sites": [["La", "2c", 0.25, 0.25, 0.2731], ["Te", "2a", 0.75, 0.25, 0], ["Te", "2c", 0.25, 0.25, 0.6334]], "relaxed_in": "r²SCAN+rVV10", "starting_structure": "a calculated one from the Materials Project"}, "ground_state": {"method": "r²SCAN+rVV10", "program": "dft", "energy_above_hull_meV_per_atom": 0, "magnetic_order": "none"}, "notes_on_the_results": {"notes": ["At Te1 and Te2, a coarser mesh of k-points may change the gradient by up to a quarter, or by 0.04 × 10²¹ V/m² where it is small."]}, "run_times": {"this_property": ["r²SCAN+rVV10 single point with electric field gradients (6 atoms, 1,944 k-points): 10 s on 16 vCPUs (AMD EPYC).", "r²SCAN+rVV10 single point with electric field gradients (6 atoms, 968 k-points): 38 s on 4 vCPUs (Intel Xeon).", "Together these used 5.2 vCPU-minutes."]}}